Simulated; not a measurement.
{"formula": "Sr3ScV2O9", "space_group": "P-3m1", "property": "plasma frequency and Fermi velocity", "method": {"name": "r²SCAN+U (U = 1 eV on V)", "program": "The DFT code and BoltzTraP2 26.3.1", "known_error": "In our tests on 28 metals, its plasma frequencies missed the measured ones by 13% in the median and were mostly too high, most of all in the magnets Fe and FeSn, at 1.7 and 2.6 times the measured."}, "notes": ["BoltzTraP2 interpolated the bands from 320 irreducible k-points. The sums over the Fermi surface are at 300 K, without spin–orbit coupling, averaged over magnetic domains. The plasma frequency is Drude's, unscreened. All electrons are taken to have one mean free path λ, which isn't calculated. Correlations that make electrons heavier are left out.", "These figures depend on the U, and this method can leave a real Mott insulator metallic.", "These are the figures of the magnetic order that is given, and can change much with that order.", "The remaining notes are on the crystal's structure and ground state.", "r²SCAN+U can choose the wrong magnetic order, or give one to a crystal that really has none.", "A U can give moments to a compound with one d electron that really has none, as it does the metal SrVO₃, and VO₂, whose ions really pair."], "caution": "The crystal's structure or ground state is in some doubt; see the notes after the results.", "structure": {"cell": {"a": 5.522, "c": 6.773}, "sites": [["Sr", "1a", 0, 0, 0], ["Sr", "2d", "1/3", "2/3", 0.3268], ["Sc", "1b", 0, 0, 0.5], ["V", "2d", "1/3", "2/3", 0.8337], ["O", "3e", 0.5, 0, 0], ["O", "6i", 0.174, 0.826, 0.6788]], "relaxed_in": "r²SCAN+U (U = 1 eV on V)", "starting_structure": "a calculated one from the Alexandria database"}, "values": {"plasma_frequency_eV": 1.53, "rms_fermi_velocity_1e5_m_per_s": 2.52, "resistivity_times_mean_free_path_1e-16_ohm_m2": 56.2, "lowest_plasma_frequency_eV": 1.36, "highest_plasma_frequency_eV": 1.61, "resistivity_times_mean_free_path_along_best_axis_1e-16_ohm_m2": 51.6, "resistivity_times_mean_free_path_along_worst_axis_1e-16_ohm_m2": 68.1, "spin_polarisation_of_current_percent": 100}, "ground_state": {"method": "r²SCAN+U", "program": "dft", "energy_above_hull_meV_per_atom": 50, "magnetic_order": "ferromagnetic", "kind_of_order_is_decided_in_this_method": false}, "notes_on_the_results": {"notes": ["The plasma frequency is 1.61 eV in the ab plane and 1.36 along c, with a root mean square of 1.53.", "The resistivity times λ is 51.6 × 10⁻¹⁶ Ω m² in the ab plane and 68.1 along c, with a harmonic mean of 56.2.", "The mean plasma frequency is 1.53 eV for the majority spin and 0.00 eV for the minority spin, which add in squares. In these sums the two spins have 0.17 and 0.00 states per eV and atom. With one relaxation time, the current's spin polarisation is 100%, in favour of the majority spin.", "The remaining notes are on the crystal's structure and ground state.", "The magnetic order is undecided, since the lowest states are too close to rank with confidence.", "The ground state's Fermi level lies about 0.7 eV above a gap of about 0.9 eV, with 1 electron between them for every 15 atoms.", "The crystal comes out as a metal with its U, which suits insulators: a U favours moments, and an order of charges or orbitals that would open a gap can be missed."]}, "run_times": {"this_property": ["r²SCAN+U single point with band energies, 3 runs (15 atoms, 720 k-points, spin-polarised): from 44 s (bands at 134 k-points) to 54 s (bands at 320 k-points) on 16 vCPUs (AMD EPYC), summing to 2.4 min.", "BoltzTraP2, band interpolation and Boltzmann transport, 2 runs (15 atoms, 6 bands): 4 s (134 irreducible k-points) and 4 s (320 irreducible k-points) on 4 vCPUs (AMD EPYC).", "Together these used 39 vCPU-minutes."]}}